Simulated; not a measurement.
{"formula": "CsNa(BH4)2", "space_group": "R-3m", "property": "orbital make-up of the electronic states", "method": {"name": "r²SCAN, with Löwdin's projections of the states", "program": "our DFT code", "known_error": "In our tests on 61 crystals, our DFT code and VASP agreed within 0.05 eV on a centre and 1 point on a share nine times in ten, but another choice of orbitals often changes a share by 10 to 60% of itself, and typically moves a centre by 0.1 eV, or by 0.3 for an early metal's d and 0.7 for a metal's p."}, "notes": ["Our DFT code projects the states on free atoms' orbitals, made orthogonal by Löwdin's method, and our own script averages over energy, so counts and shares are approximate.", "A shell's centre is the mean energy of the middle 80% of its filled states, over all its element's atoms, and its marks are the means around their 10% and 90% points. Its count includes its share of the bonds, so a formally empty shell has one too.", "Energies are from the valence-band top, and states are counted down to −12 eV, or −17 for Cs 5p and B 2p. A shell may have gaps between its marks, so its centre is a mean and needn't be a level. Weight in a distant band can pull a mark far out, and the centre too.", "The shares of the highest filled and the lowest empty state are means over any states that are degenerate with them. Those within 0.3 eV can differ, since a flatter band nearby can outweigh that state.", "The empty d shell of Cs isn't projected on, so the other atoms' shares take in part of that weight.", "These states are calculated without spin–orbit coupling, which would split Cs 5p.", "The remaining notes are on the crystal's structure and ground state.", "The gap in r²SCAN is typically 20 to 30% too narrow, by our tests."], "caution": "Some of these results are doubtful; see the notes after them.", "structure": {"cell": {"a": 4.788, "c": 21.911}, "sites": [["Cs", "3a", 0, 0, 0], ["Na", "3b", 0, 0, 0.5], ["B", "6c", 0, 0, 0.2283], ["H", "6c", 0, 0, 0.1728], ["H", "18h", 0.1388, 0.8612, 0.2478]], "relaxed_in": "r²SCAN", "starting_structure": "a calculated one, made by putting other elements into a structure from the Materials Project or the Crystallography Open Database and relaxing it with the learned potential PET-OMat"}, "values": {"filled_shells": {"Cs 5p": {"electrons_per_atom": 6.0, "centre_eV": -5.77, "lower_mark_eV": -6.6, "upper_mark_eV": -4.9}, "B 2p": {"electrons_per_atom": 2.8, "centre_eV": -0.71, "lower_mark_eV": -1.4, "upper_mark_eV": -0.1}, "H 1s": {"electrons_per_atom": 1.0, "centre_eV": -1.88, "lower_mark_eV": -6.4, "upper_mark_eV": -0.2}}, "shares_within_0.3_eV_of_the_valence_band_top_percent": {"H 1s": 52, "B 2p": 46, "the rest": 3}, "shares_within_0.3_eV_of_the_conduction_band_bottom_percent": {"B 2p": 15, "H 1s": 14, "the rest": 71}, "shares_of_the_highest_filled_state_percent": {"H 1s": 52, "B 2p": 45, "the rest": 3}, "shares_of_the_lowest_empty_state_percent": {"H 1s": 17, "B 2p": 5, "the rest": 78}}, "ground_state": {"method": "r²SCAN", "program": "our DFT code", "energy_above_hull_meV_per_atom": 8, "magnetic_order": "none"}, "notes_on_the_results": {"notes": ["The highest energy at which Cs 5p holds most of the states is −4.84 eV, and the next band begins 3.15 eV above that.", "The rest of the states lies in shells that aren't named, such as most elements' outer s, or in no orbital, as between the atoms. At the conduction-band bottom it is so large that the named shells are a poor description. Most metals' empty p shells aren't projected on, so their neighbours' counts and shares take in part of that weight."]}, "run_times": {"this_property": ["Our DFT code, r²SCAN single point with density of states (12 atoms, 6×6×6 k-mesh, 14×14×14 k-mesh for the density of states): 11 s on 16 vCPUs (Intel Xeon)."]}}